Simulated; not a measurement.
{"reaction": "SnH3(NCO) → SnH3 + NCO", "what": "Loss of NCO from trihydrido(isocyanato)tin as a radical, in the gas", "ligands": {"NCO": "isocyanato"}, "about": "Each species is calculated as one uncharged molecule in vacuum, in its lowest form found, whatever its form in a real solid, liquid or vapour. Molecules are chosen to fill series, and some have never been made.", "series": ["Loss of NCO from MH3(NCO) as a radical, in the gas", "Loss of X from SnH3X as a radical, in the gas", "Loss of NCO from Sn(NCO)Z3 as a radical, in the gas"], "method": {"program": "Our DFT code, in Gaussian basis sets, with all electrons and scalar relativity (X2C).", "structures": "Shapes, conformers and spins were searched with the learned potential OrbMol-v2. The lowest few of each spin were then relaxed in PBE0-D3(BJ), which also gave the harmonic vibrations. That used x2c-TZVPPall on C and H, and the energies' basis on other atoms.", "energies": "Single points on those structures, each with a search for lower electronic states, in x2c-TZVPPall (quadruple zeta from K on) with added diffuse functions, and with no counterpoise correction. Open shells are unrestricted, and so is a singlet where that lowers it. Each species has the spin that is lowest in ωB97M-V, which is the main method. ωB97M(2) is a double hybrid.", "CCSD(T)": "On restricted Hartree–Fock orbitals, in x2c-TZVPPall, plus MP2's change on going to x2c-QZVPPall with added diffuse functions. Hf to Hg instead have cc-pwCVTZ-PP and cc-pwCVQZ-PP, with core potentials. The valence is correlated, with any shells just under it, and the rest is frozen. It isn't extrapolated to a complete basis.", "ωB97M-V in PySCF": "A repeat in a second code, PySCF, on the same structures, in def2-TZVPPD, which has core potentials beyond Kr and otherwise no relativity.", "thermal_terms": "An ideal gas at 1 bar, of rigid rotors with PBE0-D3(BJ)'s unscaled harmonic vibrations. The entropy of modes under about 100 cm⁻¹ is damped by Grimme's formula. Only one conformer counts, so entropies and free energies of floppy molecules are rough. All the methods share these terms, and the spin–orbit shift.", "charges_and_bond_orders": "Intrinsic charges and spin populations come from our DFT code's own form of intrinsic atomic orbitals, and bond orders are Wiberg–Mayer indices in similar orbitals.", "spin_orbit_coupling": "Its shift is that of self-consistent two-component PBE0, in a triple-zeta basis with spin–orbit core potentials on heavy atoms. A light degenerate radical has its first-order lowering instead, and a free F, Cl or Br atom has its hydride's shift plus that lowering (an atom's from our DFT code's built-in PBE atom)."}, "check_against_measurements": "This reaction counts as unchecked, as the check had too few cases like it. On 36 measured main-group bond enthalpies (nearly all to H, halogens or alkyls, and none of them to Ga or In), ωB97M-V is off by a mean of 10 kJ/mol (3.1%), and passes the marks that were set beforehand.", "check_of_the_search": "Of 139 random reactions that were searched again, with 2.5 times the effort and other random starts, 0 of 263 species and 2 of 32 saddles came out over 4 kJ/mol lower. The largest fall in a barrier was 41 kJ/mol (13%). The reaction enthalpies moved by a mean of 0.1 kJ/mol (0.04%). That leaves out 1 whose repeat hadn't ended.", "products_less_reactants": {"enthalpy_at_298_K_kJ_per_mol": {"ωB97M-V": 376.7, "PBE0-D3(BJ)": 373.3, "r²SCAN-D4": 362.7, "ωB97M(2)": 385.8, "CCSD(T)": 379.7, "ωB97M-V in PySCF": 375.5}, "agreement": "The 6 values agree on its sign. They span 23 kJ/mol, or 6% of ωB97M-V's.", "its_parts_kJ_per_mol": {"ωB97M-V electronic energy": 389.5, "spin–orbit shift": -1.0, "PBE0-D3(BJ) zero-point energy": -15.0, "heating to 298 K": 3.2}, "PBE0-D3(BJ)_entropy_at_298_K_J_per_mol_K": 142, "ωB97M-V_Gibbs_energy_at_1_bar_kJ_per_mol": {"298 K": 335, "500 K": 304, "700 K": 274}, "D3(BJ)_dispersion's_part_of_PBE0's_value_kJ_per_mol": 5.3}, "the_broken_bond_in_PBE0-D3(BJ)": {"ligand": "NCO", "distances_Å": {"Sn–N": 2.025}, "bond_order": 0.72, "relaxed_force_constant_N_per_m": 255, "ligand's_intrinsic_charge_e": -0.5, "ligand's_Bader_charge_e": -0.68, "electronic_energy_to_part_the_unrelaxed_fragments_kJ_per_mol": 390, "their_relaxation_afterwards_kJ_per_mol": {"the rest": -2, "the ligand": -2}}, "ceilings_on_the_rate": {"method": "A rough ceiling, as no path was searched: the equilibrium constant, times the rate at which the two products would rejoin if every collision of hard spheres 5 Å across did so, and at most kT/h. A barrier to rejoining, a change of spin or the need to line up makes the real rate lower, perhaps by powers of ten. It's the forward rate alone, in the high-pressure limit, so a small molecule at a reactor's pressure can be far slower, and a surface far faster. The rates aren't checked against measurements, and an error of 10 kJ/mol changes one 8-fold at 300 °C. The methods share their entropies, whose error can be tenfold too, and isn't in the spread.", "200 °C": {"log10_of_the_rate_per_s": {"ωB97M-V": -24.2, "PBE0-D3(BJ)": -23.8, "r²SCAN-D4": -22.7, "ωB97M(2)": -25.2, "CCSD(T)": -24.5}, "spread_across_methods_in_powers_of_ten": 2.5, "in_ωB97M-V": {"set_by": "the products' parting", "ΔH_kJ_per_mol": 376, "log10_of_the_prefactor_of_exp(−ΔH/RT)_per_s": 17.3}}, "300 °C": {"log10_of_the_rate_per_s": {"ωB97M-V": -16.9, "PBE0-D3(BJ)": -16.6, "r²SCAN-D4": -15.7, "ωB97M(2)": -17.8, "CCSD(T)": -17.2}, "spread_across_methods_in_powers_of_ten": 2.1, "in_ωB97M-V": {"set_by": "the products' parting", "ΔH_kJ_per_mol": 376, "log10_of_the_prefactor_of_exp(−ΔH/RT)_per_s": 17.3}}, "400 °C": {"log10_of_the_rate_per_s": {"ωB97M-V": -11.8, "PBE0-D3(BJ)": -11.6, "r²SCAN-D4": -10.7, "ωB97M(2)": -12.5, "CCSD(T)": -12.1}, "spread_across_methods_in_powers_of_ten": 1.8, "in_ωB97M-V": {"set_by": "the products' parting", "ΔH_kJ_per_mol": 375, "log10_of_the_prefactor_of_exp(−ΔH/RT)_per_s": 17.3}}}, "species": [{"species": "SnH3(NCO)", "name": "trihydrido(isocyanato)tin", "formula": "CH3NOSn", "spin": "singlet", "starts_relaxed": {"by the learned potential": 24, "by DFT, until clearly higher": 4}, "in_PBE0-D3(BJ)": {"bonds_to_the_centre": [{"ligand": "H", "count": 3, "distances_Å": {"Sn–H": 1.7}, "bond_order": 0.94, "relaxed_force_constant_N_per_m": 226, "ligand's_intrinsic_charge_e": -0.13}, {"ligand": "NCO", "count": 1, "distances_Å": {"Sn–N": 2.025}, "bond_order": 0.72, "relaxed_force_constant_N_per_m": 255, "ligand's_intrinsic_charge_e": -0.5}], "angles_degrees": {"H–Sn–H": [113], "H–Sn–N": [105, 107]}, "centre's_charge_e": {"intrinsic": 0.91, "Bader": 1.66}, "dipole_moment_D": 3.59, "highest_filled_level_eV": -8.23, "orbital_gap_eV": 7.43, "zero_point_energy_kJ_per_mol": 87.8, "entropy_at_298_K_J_per_mol_K": 330, "strongest_harmonic_infrared_bands_[cm⁻¹,km/mol]": [[436, 82], [702, 311], [1963, 95], [1979, 256], [2352, 1436]], "atoms_Å": "Sn 0.000 0.000 0.000; H 1.544 0.436 -0.561; H -0.590 -1.427 -0.718; H -0.107 -0.013 1.697; O -3.207 1.904 -1.809; C -2.226 1.674 -1.216; N -1.212 1.509 -0.596"}}, {"species": "SnH3", "name": "tin trihydride", "formula": "H3Sn", "spin": "doublet", "⟨S²⟩_in_ωB97M-V": 0.751, "starts_relaxed": {"by the learned potential": 16, "by DFT, until clearly higher": 3}, "in_PBE0-D3(BJ)": {"bonds_to_the_centre": [{"ligand": "H", "count": 3, "distances_Å": {"Sn–H": 1.716}, "bond_order": 0.96, "relaxed_force_constant_N_per_m": 209, "ligand's_intrinsic_charge_e": -0.13}], "angles_degrees": {"H–Sn–H": [110]}, "centre's_charge_e": {"intrinsic": 0.38, "Bader": 1.01}, "centre's_intrinsic_spin_population": 0.93, "dipole_moment_D": 0.27, "highest_filled_level_eV": -6.13, "orbital_gap_eV": 3.09, "zero_point_energy_kJ_per_mol": 46.1, "entropy_at_298_K_J_per_mol_K": 240, "strongest_harmonic_infrared_bands_[cm⁻¹,km/mol]": [[632, 93], [697, 132], [1870, 29], [1907, 440]], "atoms_Å": "Sn 0.000 0.000 0.000; H 1.246 -0.914 -0.747; H 0.474 1.646 0.113; H -0.314 -0.622 1.568"}}, {"species": "NCO", "name": "the neutral radical of the isocyanato ligand", "formula": "CNO", "smiles": "[N]=C=O", "spin": "doublet", "⟨S²⟩_in_ωB97M-V": 0.764}], "run_times": ["search over shapes, conformers and spins, with the learned potential OrbMol-v2, 3 runs (3 to 7 atoms): 10 to 57 s each on 4 vCPUs (AMD EPYC).", "PBE0-D3(BJ) relaxations and vibrations, in our DFT code, 3 runs (3 to 7 atoms): 40 to 235 s each on 4 vCPUs (AMD EPYC, Intel Xeon).", "single points in four functionals, with PBE0's charges and bond orders, in our DFT code, 3 runs (3 to 7 atoms): 15 to 67 s each on 4 vCPUs (AMD EPYC).", "PBE0 single points without and with spin–orbit coupling, in our DFT code, 3 runs (3 to 7 atoms): 5 to 14 s each on 4 vCPUs (AMD EPYC).", "CCSD(T) in a triple-zeta basis, and MP2 in a quadruple-zeta one, in our DFT code (7 atoms): 28 s on 8 vCPUs (AMD EPYC).", "CCSD(T) in a triple-zeta basis, and MP2 in a quadruple-zeta one, in our DFT code, 2 runs (3 to 4 atoms): 10 to 20 s each on 4 vCPUs (AMD EPYC).", "PBE0-D3(BJ) single points of the two unrelaxed fragments, in our DFT code (4 atoms): 7 s on 4 vCPUs (AMD EPYC)."]}